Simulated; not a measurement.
{"formula": "RbAg2IBr2", "space_group": "P2_1/m", "property": "orbital make-up of the electronic states", "method": {"name": "r²SCAN+rVV10, with Löwdin's projections of the states", "program": "our DFT code", "known_error": "In our tests on 61 crystals, our DFT code and VASP agreed within 0.05 eV on a centre and 1 point on a share nine times in ten, but another choice of orbitals often changes a share by 10 to 60% of itself, and typically moves a centre by 0.1 eV, or by 0.3 for an early metal's d and 0.7 for a metal's p."}, "notes": ["Our DFT code projects the states on free atoms' orbitals, made orthogonal by Löwdin's method, and our own script averages over energy, so counts and shares are approximate.", "A shell's centre is the mean energy of the middle 80% of its filled states, over all its element's atoms, and its marks are the means around their 10% and 90% points. Its count includes its share of the bonds, so a formally empty shell has one too.", "Energies are from the valence-band top, and states are counted down to −12 eV, or −17 for Rb 4p, I 5p and Br 4p. A shell may have gaps between its marks, so its centre is a mean and needn't be a level. Weight in a distant band can pull a mark far out, and the centre too.", "The shares of the highest filled and the lowest empty state are means over any states that are degenerate with them. Those within 0.3 eV can differ, since a flatter band nearby can outweigh that state.", "These states are calculated without spin–orbit coupling, which would split Br 4p, I 5p and Rb 4p.", "The remaining notes are on the crystal's structure and ground state.", "r²SCAN+rVV10 puts Cu's and Ag's filled d levels too high, so such a compound's gap is typically 1 to 2 eV too narrow, and can close.", "With spin–orbit coupling a gap in r²SCAN+rVV10 is usually too narrow, so it needn't be nearer the real one than the gap without."], "caution": "Some of these results are doubtful; see the notes after them.", "values": {"filled_shells": {"Rb 4p": {"electrons_per_atom": 6.0, "centre_eV": -9.8, "lower_mark_eV": -9.8, "upper_mark_eV": -9.8}, "Ag 4d": {"electrons_per_atom": 9.9, "centre_eV": -2.81, "lower_mark_eV": -3.9, "upper_mark_eV": -0.9}, "I 5p": {"electrons_per_atom": 5.4, "centre_eV": -2.04, "lower_mark_eV": -4.0, "upper_mark_eV": -0.3}, "Br 4p": {"electrons_per_atom": 5.6, "centre_eV": -1.66, "lower_mark_eV": -3.6, "upper_mark_eV": -0.4}}, "shares_within_0.3_eV_of_the_valence_band_top_percent": {"Br 4p": 47, "I 5p": 27, "Ag 4d": 24, "the rest": 1}, "shares_within_0.3_eV_of_the_conduction_band_bottom_percent": {"I 5p": 18, "Br 4p": 8, "Ag 4d": 2, "the rest": 73}, "shares_of_the_highest_filled_state_percent": {"I 5p": 47, "Br 4p": 30, "Ag 4d": 22, "the rest": 1}, "shares_of_the_lowest_empty_state_percent": {"I 5p": 16, "Br 4p": 6, "Ag 4d": 2, "the rest": 77}}, "structure": {"cell": {"a": 8.016, "b": 5.792, "c": 8.767, "beta": 109.36}, "sites": [["Rb", "2e", 0.1653, 0.25, 0.3486], ["Ag", "4f", 0.3916, 0.0005, 0.8326], ["I", "2e", 0.724, 0.25, 0.9267], ["Br", "2e", 0.0883, 0.25, 0.7102], ["Br", "2e", 0.612, 0.25, 0.4268]], "relaxed_in": "r²SCAN+rVV10", "starting_structure": "a calculated one from the Alexandria database"}, "ground_state": {"method": "r²SCAN+rVV10", "program": "our DFT code", "energy_above_hull_meV_per_atom": 14, "magnetic_order": "none"}, "notes_on_the_results": {"notes": ["The highest energy at which Rb 4p holds most of the states is −9.70 eV, and the next band begins 5.15 eV above that.", "The rest of the states lies in shells that aren't named, such as most elements' outer s, or in no orbital, as between the atoms. At the conduction-band bottom it is so large that the named shells are a poor description. Most metals' empty p shells aren't projected on, so their neighbours' counts and shares take in part of that weight.", "The remaining notes are on the crystal's structure and ground state.", "The crystal's relaxation moved far from the starting structure."]}, "run_times": {"this_property": ["Our DFT code, r²SCAN+rVV10 single point with density of states (12 atoms, 60 k-points, 560-point k-mesh for the density of states): 41 s on 16 vCPUs (Intel Xeon)."]}}